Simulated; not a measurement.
{"material": "Cu2As", "structure_type": "space group P4/nmm", "space_group": "P4/nmm (129)", "method": "Plane-wave PAW DFT, on a perfect, fully ordered crystal. r²SCAN, PBEsol and RPBE each relaxed it at 0 K within its space group, and searched its primitive cell for a lower electronic or magnetic state. Each keeps its own lattice. The main method is r²SCAN, whose lattice and moments any further method takes, with no such search. Spin–orbit coupling is left out unless it's named. Each film or square line is a flawless single crystal at 295 K, with the bulk's bands, and with walls that are assumed to scatter every electron diffusely. Grain boundaries, liners, surface states and confinement are left out, so the narrowest widths only show that model's limit. It's solved in the relaxation-time approximation, in which each state takes the transport time of the nearest patch of the Fermi surface in the bulk's full Boltzmann solution for scattering by phonons. A mean is over 192 evenly spread orientations, as for long grains in series.", "lab_check": "This model passed its lab check on elemental metals' films. With diffuse faces the main method differed from 16 measured rises in resistivity of thin single-crystal films, of 6 elemental metals and nearly all from one laboratory, by 39% on average (12 too low), where our limit for passing is 50%, and gave about half of the one magnet's. It differed from 12 less certain values by a factor of 1.5 on average. An earlier study of this model missed a stricter limit on more films. Lines are unchecked. No compound has a firm check.", "conventional_cell_by_method": {"r²SCAN": {"a_A": 3.7798, "c_A": 5.8661}, "PBEsol": {"a_A": 3.7494, "c_A": 5.8411}, "RPBE": {"a_A": 3.8631, "c_A": 5.9968}}, "primitive_cell_in_r²SCAN": {"vectors_A": [[3.7798, 0.0, 0.0], [0.0, 3.7798, 0.0], [0.0, 0.0, 5.8661]], "fractional_sites": [["Cu", 0.0, 0.0, 0.0], ["Cu", 0.5, 0.5, 0.0], ["Cu", 0.5, 0.0, 0.3009], ["Cu", 0.0, 0.5, 0.6991], ["As", 0.5, 0.0, 0.7143], ["As", 0.0, 0.5, 0.2857]]}, "largest_difference_from_a_fuller_solution_on_the_Cartesian_axes_at_5_to_20_nm_percent": {"r²SCAN": 3.6, "PBEsol": 2.9, "RPBE": 3.3}, "widths_nm": [2, 3, 4, 5, 7, 10, 15, 20, 30, 50], "mean_resistivity_uohm_cm": {"r²SCAN": {"bulk": 13.9, "film": [37.8, 30.5, 26.6, 24.2, 21.3, 19.0, 17.2, 16.3, 15.5, 14.8], "line": [65.8, 48.6, 39.9, 34.7, 28.6, 24.0, 20.5, 18.7, 17.0, 15.7]}, "PBEsol": {"bulk": 13.0, "film": [35.8, 28.9, 25.2, 22.8, 20.1, 17.9, 16.2, 15.3, 14.5, 13.8], "line": [62.7, 46.3, 38.0, 32.9, 27.1, 22.7, 19.3, 17.6, 16.0, 14.7]}, "RPBE": {"bulk": 17.4, "film": [42.0, 34.4, 30.3, 27.8, 24.8, 22.5, 20.7, 19.8, 19.0, 18.3], "line": [69.6, 52.3, 43.5, 38.2, 32.1, 27.5, 23.9, 22.2, 20.5, 19.2]}}, "least_and_most_of_the_orientations_tried_in_r²SCAN_uohm_cm": {"film": {"5 nm": [18.8, 32.8], "10 nm": [15.6, 25.1], "20 nm": [13.8, 21.1]}, "line": {"5 nm": [28.2, 49.5], "10 nm": [20.1, 32.7], "20 nm": [16.0, 24.6]}}, "by_top_face_in_r²SCAN_uohm_cm": {"(001), with the current along [100]": {"film": {"5 nm": 18.8, "10 nm": 15.6, "20 nm": 13.8}, "line": {"5 nm": 28.2, "10 nm": 20.1, "20 nm": 16.0}}, "(001), with the current at right angles to [100]": {"film": {"5 nm": 18.8, "10 nm": 15.6, "20 nm": 13.8}, "line": {"5 nm": 28.2, "10 nm": 20.1, "20 nm": 16.0}}, "(100), with the current along [010]": {"film": {"5 nm": 21.6, "10 nm": 16.8, "20 nm": 14.4}, "line": {"5 nm": 28.2, "10 nm": 20.1, "20 nm": 16.0}}, "(100), with the current at right angles to [010]": {"film": {"5 nm": 32.8, "10 nm": 25.1, "20 nm": 21.1}, "line": {"5 nm": 49.5, "10 nm": 32.7, "20 nm": 24.6}}, "(110), with the current along [1-10]": {"film": {"5 nm": 20.8, "10 nm": 16.4, "20 nm": 14.2}, "line": {"5 nm": 29.2, "10 nm": 20.3, "20 nm": 16.0}}, "(110), with the current at right angles to [1-10]": {"film": {"5 nm": 31.8, "10 nm": 24.7, "20 nm": 20.9}, "line": {"5 nm": 49.5, "10 nm": 32.7, "20 nm": 24.5}}, "(101), with the current along [010]": {"film": {"5 nm": 20.6, "10 nm": 16.4, "20 nm": 14.2}, "line": {"5 nm": 28.4, "10 nm": 20.2, "20 nm": 16.0}}, "(101), with the current at right angles to [010]": {"film": {"5 nm": 26.2, "10 nm": 21.2, "20 nm": 18.5}, "line": {"5 nm": 39.8, "10 nm": 27.8, "20 nm": 21.6}}, "(111), with the current along [1-10]": {"film": {"5 nm": 21.3, "10 nm": 16.6, "20 nm": 14.2}, "line": {"5 nm": 29.3, "10 nm": 20.5, "20 nm": 16.1}}, "(111), with the current at right angles to [1-10]": {"film": {"5 nm": 28.6, "10 nm": 22.7, "20 nm": 19.5}, "line": {"5 nm": 43.6, "10 nm": 29.6, "20 nm": 22.7}}}, "mean_resistivity_of_a_10_nm_line": {"range_across_methods_as_percent_of_their_mean": 19.0, "over_copper's_in_the_same_functional": {"r²SCAN": 2.96, "PBEsol": 2.83, "RPBE": 3.16}}, "mean_resistivity_of_a_5_nm_line": {"range_across_methods_as_percent_of_their_mean": 15.0, "over_copper's_in_the_same_functional": {"r²SCAN": 2.39, "PBEsol": 2.3, "RPBE": 2.48}}, "run_times": ["r²SCAN relaxation of the crystal, with a search for lower electronic states, in the DFT code (6 atoms): 47 s on 32 vCPUs (AMD EPYC).", "PBEsol relaxation of the crystal, with a search for lower electronic states, in the DFT code (6 atoms): 41 s on 32 vCPUs (Intel Xeon).", "RPBE relaxation of the crystal, with a search for lower electronic states, in the DFT code (6 atoms): 33 s on 32 vCPUs (AMD EPYC).", "r²SCAN phonons and phonon-limited resistivity, in the DFT code (6 atoms): 613 s on 32 vCPUs (AMD EPYC).", "PBEsol phonons and phonon-limited resistivity, in the DFT code (6 atoms): 353 s on 32 vCPUs (AMD EPYC).", "RPBE phonons and phonon-limited resistivity, in the DFT code (6 atoms): 329 s on 32 vCPUs (AMD EPYC)."]}